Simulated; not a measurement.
{"formula": "C11H8Br3O7Re", "space_group": "P-1", "property": "refractive index and optical absorption", "method": {"name": "r²SCAN+rVV10 by independent particles, moved to HSE06's gap, without excitons, local fields, phonons or spin–orbit coupling", "program": "dft", "known_error": "In our tests on three crystals of molecules or rare-gas atoms the refractive index was 6 to 9% too high, partly because their relaxed cells are denser than the measured ones."}, "notes": ["If p, d or f levels of Re form a band edge, spin–orbit coupling mixes them, which can brighten a weak or forbidden transition, though not one that parity forbids, and can shrink the spread between polarisations.", "The onsets rest on HSE06's gap, which is too narrow in such crystals, and leave out excitons, which lower a real edge and so take back much of that error, or reverse it. In our two tests, that gap lay 0.3 and 0.4 eV above the measured edge of absorption.", "Coordinates of k are in the reciprocal axes of the conventional cell.", "The remaining notes are on the crystal's structure and ground state.", "In a crystal of molecules, the gap in r²SCAN+rVV10 was typically 35 to 45% narrower than by G₀W₀ in our tests."], "structure": {"cell": {"a": 8.902, "b": 9.358, "c": 9.86, "alpha": 108.96, "beta": 95.07, "gamma": 101.62}, "sites": [["Re", "2i", 0.0426, 0.0096, 0.2564], ["H", "2i", 0.0951, 0.874, 0.9303], ["H", "2i", 0.2106, 0.9025, 0.8213], ["H", "2i", 0.2421, 0.6148, 0.6599], ["H", "2i", 0.2441, 0.6812, 0.1965], ["H", "2i", 0.2523, 0.6623, 0.5007], ["H", "2i", 0.3251, 0.9093, 0.6354], ["H", "2i", 0.4261, 0.6674, 0.6102], ["H", "2i", 0.4785, 0.6067, 0.8387], ["C", "2i", 0.0456, 0.1873, 0.4196], ["C", "2i", 0.116, 0.3095, 0.9435], ["C", "2i", 0.1507, 0.4469, 0.067], ["C", "2i", 0.1859, 0.9525, 0.3686], ["C", "2i", 0.2025, 0.2805, 0.8217], ["C", "2i", 0.2147, 0.1373, 0.2162], ["C", "2i", 0.2482, 0.5922, 0.0952], ["C", "2i", 0.3103, 0.6898, 0.6114], ["C", "2i", 0.3266, 0.3909, 0.8035], ["C", "2i", 0.3483, 0.6382, 0.0092], ["C", "2i", 0.3881, 0.5475, 0.882], ["O", "2i", 0.002, 0.195, 0.9339], ["O", "2i", 0.0434, 0.2978, 0.5158], ["O", "2i", 0.136, 0.9464, 0.8825], ["O", "2i", 0.1593, 0.1432, 0.7262], ["O", "2i", 0.2766, 0.9167, 0.4354], ["O", "2i", 0.3204, 0.217, 0.1947], ["O", "2i", 0.3211, 0.8485, 0.6984], ["Br", "2i", 0.0358, 0.439, 0.2188], ["Br", "2i", 0.4194, 0.3129, 0.6374], ["Br", "2i", 0.4489, 0.8534, 0.079]], "relaxed_in": "r²SCAN+rVV10", "starting_structure": "a measured one from the Crystallography Open Database"}, "values": {"refractive_index_at_long_wavelengths": 2.01, "electronic_permittivity": 4.03, "refractive_index_at_589_nm": 2.18, "refractive_index_at_589_nm_by_polarisation": {"at 45° from a": 1.79, "at 36° from c": 2.23, "at 38° from b": 2.47}, "birefringence_at_long_wavelengths": 0.45, "birefringence_at_589_nm": 0.683, "abbe_number": null, "onset_of_direct_absorption_at_1_per_μm_eV": 2.68, "onset_above_band_gap_eV": 0.01, "onset_of_direct_absorption_at_10_per_μm_eV": 2.74, "direct_absorption_at_589_nm_per_μm": 0, "efficiency_of_an_ideal_solar_cell_0.5_μm_thick_by_direct_absorption_percent": 9.1}, "ground_state": {"method": "r²SCAN+rVV10", "program": "dft", "energy_above_hull_meV_per_atom": 253, "magnetic_order": "none"}, "notes_on_the_results": {"notes": ["Every transition is moved up by 0.62 eV, which makes the least direct gap 2.68 eV, as in HSE06. That is also its band gap, to within 0.02 eV.", "The transition across r²SCAN+rVV10's least direct gap, at the zone-boundary point k = (0, 0.5, 0), is weak: its Kane energy 2|p|²/m is 0.38 eV, as a mean over polarisations. The first transition at that point whose mean Kane energy is 1 eV or more lies 1.63 eV higher. But absorption is strong just above that gap, so the transition across the least direct gap doesn't describe the edge.", "Some polarisation reaches 1 per μm at 2.68 eV, and at 2.97 eV all of them do, a spread of 0.29 eV. The first polarisation lies at 46° from a and the last at 47° from a, 89° apart.", "Up to 10 eV, the mean ε₂, smoothed by 0.1 eV, has 8 peaks, of which the lowest in energy and the most prominent are 3.1 at 2.9 eV, 3.0 at 4.9 eV, 3.4 at 6.0 eV and 3.4 at 6.8 eV.", "The mean index rises by 0.2834 from 656 to 486 nm, for an Abbe number of 4.2, which doesn't count, since the crystal absorbs at or near those wavelengths.", "Sunlight (AM1.5G) offers 4.3 mA/cm² above the band gap of 2.67 eV, of which a film 500 nm thick on a mirror, with no reflection at its front, absorbs 4.2. With only the radiative loss of a perfect absorber with that gap, a film's efficiency would be 9.1%."]}, "run_times": {"this_property": ["HSE06 single point with band energies (60 atoms, 12 k-points, bands at 6 k-points): 49 s on 32 vCPUs (Intel Xeon).", "r²SCAN+rVV10 single point with independent-particle optics (60 atoms, 36 k-points, 306 bands, k·p interpolation between the k-points): 40 s on 16 vCPUs (AMD EPYC).", "r²SCAN+rVV10 single point with independent-particle optics (60 atoms, 36 k-points, 1 k-point for the optics, 92 empty bands): 67 s on 16 vCPUs (Intel Xeon).", "Together these used 55 vCPU-minutes."]}}